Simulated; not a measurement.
{"film": "amorphous Ga₂O₃", "defect": "one H in an oxygen vacancy", "method": "Plane-wave PAW DFT in VASP 6.6.1, with the potentials In_d, Ga_d_GW, Zn, O and H, at 450 eV, in a periodic amorphous cell of about 72 metal atoms, made self-consistent at the one k-point (¼, ¼, ¼). Each run begins with a rough one in PBEsol, which in a charged cell gives a BRMIX warning, as it starts from neutral atoms. Every run is a single point at a structure that r²SCAN relaxed in our DFT code, in a cell that a learned potential had quenched. A defect's structure is a minimum from a search about one site. It needn't be the lowest there, nor its charge the stable one. The cell has one defect for about 100 O, and a uniform background cancels any charge. Its O are matched to the perfect film's by the least movement, which also names any vacant site, and a distance from the defect is from the nearest of that site and its H. r²SCAN and LAK are meta-GGAs, and HSE06 is a screened hybrid. A quadrupole coupling, as NMR sees it, is C_Q = eQV_zz/h, where V_zz is the largest principal value in size of the electric field gradient at the nucleus, with the atoms at rest and no spin. η is that tensor's asymmetry, from 0 to 1, and near 1 the sign of C_Q means little. Q is 2.85783 for ²H, −25.58 for ¹⁷O, 772 for ¹¹⁵In, 107 for ⁷¹Ga and 122 for ⁶⁷Zn, in mb (Pyykkö, Mol. Phys. 116, 1328, 2018), the last good to 8%. The cores are frozen, so their polarisation is left out. The atoms described are any H, any hydroxyl's O, the nearest metal to any H on metal and, where electrons are trapped, the nearby metal or pair of metals whose spheres gain most s electrons in r²SCAN. Beside an H, those must also match the metals that hold the electrons in our DFT code. If that leaves no O or no metal, the most changed one is added, which is that within 4 Å whose 1s level the defect moves most, up or down. In, Ga and Zn count as bonded to O within 2.65, 2.35 and 2.5 Å, and to H within 2.45, 2.2 and 2.25, and H to O within 1.3.", "film's_making": "The film is modelled by 8 cubic, periodic and stoichiometric cells of 180 atoms, with no surface and no hydrogen of their own. A learned potential cooled each from a melt, at 10 K/ps from 1,900 to 700 K, at no pressure. r²SCAN relaxed the cells to zero pressure, though a cube keeps a shear stress of about 1 GPa, and aged them: it put a vacancy (neutral, and +2) or a proton at each O, or a hydride beside each metal atom, relaxed, undid that and relaxed again, and kept any form that was over 0.04 eV lower with no O–O or metal–metal bond. A wider search can still find lower ones. A sputtered or ALD film isn't made so, and its structure may differ.", "known_errors": "Against PySCF's r²SCAN with all electrons in 11 small molecules, the gradients at In, Ga and Zn were on average 10 to 12% too small with the usual potentials, and 2 to 4% with semicore ones, which free the next s and p shells. With either they were about 4% too small at O, and 3% too large at H. In four cells of amorphous InGaZnO₄, semicore potentials raised In's by 10%, Ga's by 9% and Zn's by 4%. No value here is corrected for that. In five defects' cells with the usual potentials, a cutoff of 600 eV or four k-points moved an element's in r²SCAN by under 1% on average. No larger cell was tried, and no second code has repeated a film.", "lab_check": "Against seven measured couplings of Zn, Ga and O in crystalline oxides and hydroxides, r²SCAN's median miss was 20%, which misses our bar of 15%, LAK's 20% and HSE06's 18%. r²SCAN's were 20 to 26% too small at three Ga, 43% at the one Zn, and up to 17% too large at three O. With semicore potentials, which we tried afterwards, its median miss was 18%. We found none at In or H, or in a film.", "series": "Quadrupole couplings: single H atoms in oxygen vacancies in amorphous Ga₂O₃", "cell": {"name": "cell 4, site 93, from a later search", "atoms_with_no_defect": "Ga72 O108", "side_Å": 12.82, "film's_density_g/cm³": 5.26}, "charge": "−1", "hydrogen_is": "H on metal", "metals_about_the_vacant_site_in_the_perfect_film": "Ga4", "atoms_within_4_Å_of_the_defect_or_described_below,_by_their_numbers_in_this_cell,_xyz_in_Å": "the vacant site: 0.63 -2.23 1.11; H 179: 0.00 0.00 0.00; Ga 41: 1.38 -1.07 1.78; Ga 57: -0.77 1.01 -1.04; Ga 31: 1.47 -3.54 1.92; Ga 45: -1.28 -1.11 0.63; Ga 38: 0.80 -3.17 -0.97; O 94: -0.46 -0.42 2.26; O 157: -2.35 0.23 -0.11; O 171: 1.00 1.68 -1.40; O 113: 2.14 -3.86 0.14; O 131: -0.85 -2.31 -0.82; O 176: 1.72 -1.43 -1.30; O 79: 2.29 0.41 1.25; O 88: -0.14 -3.30 3.41; O 85: -0.53 -0.03 -2.62; Ga 2: 2.31 1.55 -0.11; O 110: 2.02 -1.17 3.57; O 139: -2.39 -2.32 1.52; O 135: 0.63 -5.24 2.01; Ga 14: -0.54 1.34 2.87; O 129: -1.61 2.71 -0.81; Ga 10: -1.81 -2.51 3.29; Ga 53: 1.36 -0.64 -3.01; O 134: -0.27 -4.94 -0.77; O 125: 2.97 -3.88 3.05; O 174: -1.07 2.79 1.82; Ga 16: 0.56 -6.05 0.40; Ga 9: -0.80 -5.14 3.26; Ga 7: 3.50 -1.85 -1.51; Ga 49: 2.77 -2.62 4.39", "about_this_form": ["Its H is bonded as at charge +1, and metals nearby trap the two further electrons. Except in Ga-rich films with no In, such forms nearly always lie over their site's form at +1 in HSE06, even with the Fermi level at the conduction edge."], "nuclei": [{"nucleus": "²H of atom 179", "is": "an H on metal", "neighbours_(and_how_many_O_each_metal_has)": "Ga at 1.64 Å (4 O), Ga at 1.81 Å (4 O); nearest O at 2.35 and 2.36 Å", "C_Q_MHz": {"r²SCAN": 0.055, "LAK": 0.057, "HSE06": 0.056}, "η": {"r²SCAN": 0.79, "LAK": 0.8, "HSE06": 0.8}}, {"nucleus": "¹⁷O of atom 110", "is": "the most changed O within 4 Å", "neighbours_(and_how_many_O_each_metal_has)": "Ga at 1.81 Å (4 O), Ga at 1.83 Å (4 O), Ga at 1.90 Å (3 O)", "from_the_defect_Å": 3.01, "in_the_perfect_film": "Ga at 1.85 Å (4 O), Ga at 1.85 Å (4 O), Ga at 1.86 Å (4 O)", "moved_from_there_Å": 0.13, "in_the_perfect_film_in_r²SCAN": {"C_Q_MHz": 5.86, "η": 0.43}, "C_Q_MHz": {"r²SCAN": 5.73, "LAK": 5.3, "HSE06": 5.94}, "η": {"r²SCAN": 0.19, "LAK": 0.21, "HSE06": 0.19}}, {"nucleus": "⁷¹Ga of atom 57", "is": "the nearest metal to an H on metal", "neighbours": "O at 1.91, 1.91, 1.92 and 1.99 Å; H at 1.64 Å; nearest metal Ga at 2.75 Å", "from_the_defect_Å": 1.64, "in_the_perfect_film": "O at 1.85, 1.87, 1.87 and 1.88 Å; nearest metal Ga at 2.95 Å", "moved_from_there_Å": 0.24, "in_the_perfect_film_in_r²SCAN": {"C_Q_MHz": 35.1, "η": 0.19}, "C_Q_MHz": {"r²SCAN": 11.3, "LAK": 11.4, "HSE06": 11.8}, "η": {"r²SCAN": 0.5, "LAK": 0.53, "HSE06": 0.49}}, {"nucleus": "⁷¹Ga of atom 41", "is": "a metal with a share of the trapped electrons", "neighbours": "O at 1.82, 1.90 and 2.01 Å; nearest metal Ga at 2.48 Å", "from_the_defect_Å": 1.53, "in_the_perfect_film": "O at 1.77, 1.85, 1.86 and 1.87 Å; nearest metal Ga at 2.90 Å", "moved_from_there_Å": 0.38, "s_electrons_gained_in_r²SCAN": 0.11, "in_the_perfect_film_in_r²SCAN": {"C_Q_MHz": -25.5, "η": 0.49}, "C_Q_MHz": {"r²SCAN": -31.8, "LAK": -33.1, "HSE06": -33.5}, "η": {"r²SCAN": 0.39, "LAK": 0.38, "HSE06": 0.37}}, {"nucleus": "⁷¹Ga of atom 31", "is": "a metal with a share of the trapped electrons", "neighbours": "O at 1.90, 1.91, 1.93 and 2.21 Å; nearest metal Ga at 2.48 Å", "from_the_defect_Å": 1.76, "in_the_perfect_film": "O at 1.86, 1.86, 1.93, 1.94 and 2.08 Å; nearest metal Ga at 2.92 Å", "moved_from_there_Å": 0.26, "s_electrons_gained_in_r²SCAN": 0.09, "in_the_perfect_film_in_r²SCAN": {"C_Q_MHz": 7.0, "η": 0.86}, "C_Q_MHz": {"r²SCAN": -19.9, "LAK": -21.1, "HSE06": -20.8}, "η": {"r²SCAN": 0.13, "LAK": 0.11, "HSE06": 0.14}}], "other_atoms_within_4_Å": {"columns": "the atom (and its neighbours), its distance from the defect in Å, C_Q in MHz in the perfect film in r²SCAN, the same here in r²SCAN, LAK and HSE06, and η here in r²SCAN", "rows": ["Ga 45 (4 O and 1 H, was 5 O) 1.81 9.7 -12.9 -13.1 -13.2 0.64", "Ga 38 (5 O, was 6 O) 2.29 -17.0 -18.3 -18.7 -19.1 0.19", "O 94 (Ga3) 2.35 4.65 -4.54 -4.30 -4.68 0.76", "O 157 (Ga3) 2.36 6.39 4.34 4.08 4.50 0.43", "O 171 (Ga3) 2.41 6.68 5.63 5.36 5.75 0.45", "O 113 (Ga3) 2.43 3.61 4.41 4.19 4.51 0.60", "O 131 (Ga3) 2.44 6.15 7.45 7.09 7.59 0.12", "O 176 (Ga3) 2.59 4.38 4.51 4.32 4.58 0.56", "O 79 (Ga2) 2.64 -5.44 -6.27 -5.89 -6.51 0.29", "O 88 (Ga3) 2.65 -4.39 -3.88 -3.74 -4.00 0.72", "O 85 (Ga3) 2.67 6.36 6.21 5.91 6.34 0.36", "Ga 2 (4 O) 2.79 -19.1 -24.1 -24.1 -25.3 0.28", "O 139 (Ga3) 3.05 5.18 4.94 4.58 5.17 0.26", "O 135 (Ga3) 3.15 3.89 4.34 3.94 4.57 0.41", "Ga 14 (4 O) 3.21 12.3 -8.1 -8.1 -8.6 0.23", "O 129 (Ga3) 3.26 5.79 5.53 5.25 5.68 0.60", "Ga 10 (4 O) 3.29 20.4 -23.1 -23.3 -24.3 0.96", "Ga 53 (5 O) 3.36 -15.6 -16.2 -16.4 -16.7 0.06", "O 134 (Ga3) 3.43 5.41 5.69 5.26 5.88 0.41", "O 125 (Ga3) 3.46 5.68 5.51 5.22 5.67 0.55", "O 174 (Ga3) 3.50 6.87 7.14 6.83 7.27 0.38", "Ga 16 (4 O) 3.89 13.9 13.7 13.7 14.1 0.58", "Ga 9 (5 O) 3.90 15.3 17.5 17.5 18.2 0.59", "Ga 7 (4 O) 3.90 -18.8 -20.2 -20.3 -20.9 0.11", "Ga 49 (4 O) 3.93 -20.0 -17.6 -17.5 -18.1 0.91"]}, "run_times": ["r²SCAN ground state, with core levels and field gradients, in VASP, 2 runs (180 atoms): 473 to 483 s each on 16 vCPUs (Intel Xeon).", "LAK ground state, with core levels and field gradients, in VASP (180 atoms): 1,015 s on 16 vCPUs (AMD EPYC).", "HSE06 ground state, with core levels and field gradients, in VASP (180 atoms): 2,757 s on 16 vCPUs (AMD EPYC)."]}